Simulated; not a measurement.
{"formula": "Mn2Ni3Zn", "space_group": "P4/mmm", "property": "Bader charges", "method": {"name": "r²SCAN, with Bader's analysis of the density", "program": "our DFT code", "known_error": "In our tests on over 100 crystals, our DFT code's and VASP's mean charges of an element differed by 0.01 e in the median, and by about 0.3 e at most, in perchlorates, where our DFT code's match a calculation with all the electrons."}, "notes": ["Sites are numbered by element in the order of the structure's list, and are given only where an element's atoms differ by 0.05 e or more.", "A Bader charge is not an oxidation state: in a salt it's usually smaller, and in an alloy it also counts how the atoms share the space.", "Our own script averages the atoms' charges, and gives any maximum of the density on a bond between two like atoms of a non-metal or metalloid to those atoms.", "Electrons between the atoms, as in an electride, count as an atom's unless the density has a maximum there.", "The remaining notes are on the crystal's structure and ground state.", "r²SCAN can give a metal moments that are too large, or that the real one lacks, and can choose the wrong order.", "r²SCAN's large moments on Mn made several metals' volumes over 5% too large in our tests."], "values": {"mean_charges_e": {"Mn": 0.6, "Ni": -0.46, "Zn": 0.19}, "charges_of_unlike_sites_e": {"Ni1": -0.56, "Ni2": -0.41}, "mean_basin_volumes_Å3": {"Mn": 11.0, "Ni": 13.1, "Zn": 11.5}}, "structure": {"cell": {"a": 2.915, "c": 8.559}, "sites": [["Mn", "2g", 0, 0, 0.1708], ["Ni", "1c", 0.5, 0.5, 0], ["Ni", "2h", 0.5, 0.5, 0.3364], ["Zn", "1b", 0, 0, 0.5]], "relaxed_in": "r²SCAN", "starting_structure": "a calculated one from the Alexandria database"}, "ground_state": {"method": "r²SCAN", "program": "our DFT code", "energy_above_hull_meV_per_atom": 10, "magnetic_order": "ferromagnetic"}, "run_times": {"this_property": ["Our DFT code, r²SCAN single point with Bader charges (6 atoms, 1,152 k-points, spin-polarised): 2.2 min on 4 vCPUs (Intel Xeon)."]}}